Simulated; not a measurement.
{"series": "Capture at the levels of Ge_Si–P_Si in α-quartz SiO₂", "what_changes": "the charge", "about": "These values are gathered from the members' own records, and the series may have further members that aren't given here. A pair of members is compared in the methods that have both. The methods disagree on it if two put it in opposite orders, each by more than any stated margin, and it's otherwise too close to tell if one is within that margin. Signs are counted likewise. A percentage is null where the mean size is within the margin. Agreement between methods doesn't show that they're right.", "quantities": [{"quantity": "the level above the valence band, in eV", "methods_and_checks": ["DFT, in supercells of 120 to 224 sites, with the screened hybrid HSE06, r²SCAN with 1/ε∞ of exact exchange (DD-r²SCAN), the middle-range hybrid HISS and plain r²SCAN. Each has its own band edges and its own curves, along the line between the two charges' minima. A small v is a vacancy. HSE06's levels passed their lab check, missing 55 measured ones, mostly in Si, Ge and GaN, by 0.13 eV on average (10% of the gap), while HISS's and r²SCAN's failed it. HSE06's differences within a host missed by 0.14 eV, nearly their own mean size, its only three in oxides were about 0.4 eV too shallow, and no gate oxide or silicon nitride was checked."], "members": [{"member": "(+1/0)", "note": "0 is never the stable charge. Its own record has further notes.", "HSE06": 5.7, "DD-r²SCAN": 7.59, "HISS": 6.62, "r²SCAN": 4.67}, {"member": "(0/-1)", "note": "0 is never the stable charge. Its own record has further notes.", "HSE06": 5.49, "DD-r²SCAN": 7.39, "HISS": 6.29, "r²SCAN": 4.61}], "agreement": {"margin": 0.03, "all methods": {"on_each_member's_sign": {"agree": 2, "disagree": 0}, "on_each_pair's_order": {"disagree": 0}}, "DD-r²SCAN against HSE06": {"on_each_member's_sign": {"agree": 2, "disagree": 0}, "on_each_pair's_order": {"disagree": 0}, "mean_difference": 1.89, "mean_absolute_difference_as_percent_of_the_mean_size": 33.9, "mean_absolute_difference_in_changes_between_members_as_percent_of_their_mean_size": 4.8}, "HISS against HSE06": {"on_each_member's_sign": {"agree": 2, "disagree": 0}, "on_each_pair's_order": {"disagree": 0}, "mean_difference": 0.86, "mean_absolute_difference_as_percent_of_the_mean_size": 15.4, "mean_absolute_difference_in_changes_between_members_as_percent_of_their_mean_size": 57.1}, "r²SCAN against HSE06": {"on_each_member's_sign": {"agree": 2, "disagree": 0}, "on_each_pair's_order": {"disagree": 0}, "mean_difference": -0.955, "mean_absolute_difference_as_percent_of_the_mean_size": 17.1, "mean_absolute_difference_in_changes_between_members_as_percent_of_their_mean_size": 71.4}}}, {"quantity": "the mean of the two charges' relaxation energies, in eV", "methods_and_checks": ["DFT, in supercells of 120 to 224 sites, with the screened hybrid HSE06, r²SCAN with 1/ε∞ of exact exchange (DD-r²SCAN), the middle-range hybrid HISS and plain r²SCAN. Each has its own band edges and its own curves, along the line between the two charges' minima. A small v is a vacancy. These missed their lab check: 20 in HSE06, mostly in GaN, were too large by 0.17 eV on average (53% of their mean), as an offset and not a factor, though changes within a host were good to 28%."], "members": [{"member": "(+1/0)", "note": "0 is never the stable charge. Its own record has further notes. HSE06's, DD-r²SCAN's, HISS's and r²SCAN's rest on an extended curve.", "HSE06": 2.45, "DD-r²SCAN": 3.12}, {"member": "(0/-1)", "note": "0 is never the stable charge. Its own record has further notes.", "HSE06": 1.82, "DD-r²SCAN": 2.0, "HISS": 1.98, "r²SCAN": 1.73}]}, {"quantity": "the classical barrier to capturing an electron, in eV, where the level is in the gap and the curves give one under 2.5", "methods_and_checks": ["DFT, in supercells of 120 to 224 sites, with the screened hybrid HSE06, r²SCAN with 1/ε∞ of exact exchange (DD-r²SCAN), the middle-range hybrid HISS and plain r²SCAN. Each has its own band edges and its own curves, along the line between the two charges' minima. A small v is a vacancy. These missed their lab check: half of 16 in HSE06 were 0.12 to 2.3 eV where the measured activation energy is under 0.09, so a high one doesn't show that the real capture is slow."], "members": [{"member": "(+1/0)", "note": "0 is never the stable charge. Its own record has further notes. HSE06's, DD-r²SCAN's, HISS's and r²SCAN's rest on an extended curve.", "HSE06": 0.0, "DD-r²SCAN": 0.0, "HISS": 0.04, "r²SCAN": 0.03}, {"member": "(0/-1)", "note": "0 is never the stable charge. Its own record has further notes. r²SCAN's rests on an extended curve.", "HSE06": 0.04, "HISS": 0.06, "r²SCAN": 0.01}]}, {"quantity": "the classical barrier to capturing a hole, in eV, where the level is in the gap and the curves give one under 2.5", "methods_and_checks": ["DFT, in supercells of 120 to 224 sites, with the screened hybrid HSE06, r²SCAN with 1/ε∞ of exact exchange (DD-r²SCAN), the middle-range hybrid HISS and plain r²SCAN. Each has its own band edges and its own curves, along the line between the two charges' minima. A small v is a vacancy. These missed their lab check: half of 16 in HSE06 were 0.12 to 2.3 eV where the measured activation energy is under 0.09, so a high one doesn't show that the real capture is slow."], "members": [{"member": "(+1/0)", "note": "0 is never the stable charge. Its own record has further notes."}, {"member": "(0/-1)", "note": "0 is never the stable charge. Its own record has further notes. HSE06's is over 2.5."}]}]}